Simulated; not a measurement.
{"formula": "Y6Ge2As3Te", "space_group": "C2/m", "property": "orbital make-up of the electronic states", "method": {"name": "r²SCAN+rVV10, with Löwdin's projections of the states", "program": "our DFT code", "known_error": "In our tests on 61 crystals, our DFT code and VASP agreed within 0.05 eV on a centre and 1 point on a share nine times in ten, but another choice of orbitals often changes a share by 10 to 60% of itself, and typically moves a centre by 0.1 eV, or by 0.3 for an early metal's d and 0.7 for a metal's p."}, "notes": ["Our DFT code projects the states on free atoms' orbitals, made orthogonal by Löwdin's method, and our own script averages over energy, so counts and shares are approximate.", "A shell's centre is the mean energy of the middle 80% of its filled states, over all its element's atoms, and its marks are the means around their 10% and 90% points. Its count includes its share of the bonds, so a formally empty shell has one too.", "Energies are from the Fermi level, and states are counted down to −17 eV. A shell may have gaps between its marks, so its centre is a mean and needn't be a level. Weight in a distant band can pull a mark far out, and the centre too.", "Densities of states are of both spins, and are converged to about 5%, except beside narrow peaks and in dips. Those at the Fermi level are averaged over about 0.1 eV, so beside a steep edge they take in its tail.", "The rest of the states lies in shells that aren't named, such as most elements' outer s, or in no orbital, as between the atoms. Most metals' empty p shells aren't projected on, so their neighbours' counts and shares take in part of that weight.", "The d shell of Y is wide enough to take in part of the neighbours' states, so its weight in the filled states and at the Fermi level can be too high.", "These states are calculated without spin–orbit coupling, which would split Te 5p."], "values": {"filled_shells": {"Y 4d": {"electrons_per_atom": 2.0, "centre_eV": null, "lower_mark_eV": null, "upper_mark_eV": -0.5}, "Ge 4s": {"electrons_per_atom": 1.4, "centre_eV": -7.6, "lower_mark_eV": -8.0, "upper_mark_eV": -6.5}, "Ge 4p": {"electrons_per_atom": 3.2, "centre_eV": -1.11, "lower_mark_eV": -2.8, "upper_mark_eV": -0.3}, "As 4s": {"electrons_per_atom": 1.5, "centre_eV": -10.39, "lower_mark_eV": -10.7, "upper_mark_eV": -9.8}, "As 4p": {"electrons_per_atom": 4.0, "centre_eV": -2.3, "lower_mark_eV": -3.5, "upper_mark_eV": -1.3}, "Te 5s": {"electrons_per_atom": 1.6, "centre_eV": -11.9, "lower_mark_eV": -12.1, "upper_mark_eV": -11.1}, "Te 5p": {"electrons_per_atom": 4.5, "centre_eV": -3.52, "lower_mark_eV": -4.4, "upper_mark_eV": -1.9}}, "states_at_the_fermi_level_per_eV_per_atom": 0.3, "mean_states_per_eV_per_atom_in_ranges_from_the_fermi_level": {"−1.5 to 0 eV": 0.61, "−0.3 to 0 eV": 0.42, "0 to 0.3 eV": 0.23, "0 to 1.5 eV": 0.22}, "shares_at_the_fermi_level_percent": {"Y 4d": 43, "Ge 4p": 41, "As 4p": 11, "Te 5p": 2, "the rest": 2}, "states_at_the_fermi_level_per_eV_per_atom_of_its_element": {"Y 4d": 0.26, "Ge 4s": 0.003, "Ge 4p": 0.75, "As 4s": 0.002, "As 4p": 0.13, "Te 5s": 0.001, "Te 5p": 0.084}}, "structure": {"cell": {"a": 18.191, "b": 4.094, "c": 8.441, "beta": 103.71}, "sites": [["Y", "4i", 0.1674, 0, 0.0871], ["Y", "4i", 0.1733, 0, 0.5865], ["Y", "4i", 0.4982, 0, 0.2311], ["Ge", "4i", 0.3333, 0, 0.1665], ["As", "2a", 0, 0, 0], ["As", "4i", 0.3367, 0, 0.6657], ["Te", "2c", 0, 0, 0.5]], "relaxed_in": "r²SCAN+rVV10", "starting_structure": "a calculated one from the Alexandria database"}, "ground_state": {"method": "r²SCAN+rVV10", "program": "our DFT code", "energy_above_hull_meV_per_atom": 62, "magnetic_order": "none"}, "notes_on_the_results": {"notes": ["Part of Y 4d lies far down, among the s bands, which pull its lower mark down to −8.0 eV, and can pull its centre too, which comes out at −2.39 eV, so neither is given as a value.", "Within 1.5 eV of the Fermi level the density of states, per eV and atom and averaged over about 0.1 eV, is highest (0.81) at −1.40 eV. It stays above half of that from −2.98 to −0.18 eV, which reaches beyond those 1.5 eV. Within 1.5 eV of the Fermi level it is lowest (0.14) at +0.45 eV."]}, "run_times": {"this_property": ["Our DFT code, r²SCAN+rVV10 single point with density of states (12 atoms, 405 k-points, 2,312-point k-mesh for the density of states): 1.7 min on 16 vCPUs (AMD EPYC)."]}}